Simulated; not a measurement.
{"material": "monolayer GaTe on Al(111)", "family": "contacts to monolayer semiconductors", "design": {"channel": "GaTe", "contact": "Al", "face": null}, "system": "monolayer GaTe on Al(111)", "channel": "GaTe", "contact": "Al", "contact_structure": "fcc", "contact_face": "(111)", "method": "One unstrained sheet on a slab of the contact, relaxed in r²SCAN+rVV10 by our DFT code, with 0.1 eV of Gaussian smearing, from a structure that the learned potential PET-MAD had chosen and relaxed. The Fermi level and the electrostatic potential are from r²SCAN+rVV10 single points in our DFT code. The work of separation is from r²SCAN+rVV10 single points on the whole and its two parts, in our DFT code. The free sheet's HSE06 band edges, from our DFT code, with corrections for spin–orbit coupling and the k-mesh from r²SCAN+rVV10 in VASP 6.6.1 (our patched build), are placed by the electrostatic potential at the sheet's innermost atoms. The values are the cells' weighted mean. The sheet can shift the work function even of this contact's underside, so that is taken from a single point on each bare slab, with the contact's atoms left in place, in r²SCAN+rVV10 in our DFT code. The change in the vacuum level is counted from that bare underside too, so it includes any change that the sheet makes by moving the contact's top atoms.", "check_against_measurements": {"summary": "Against published spectra of 18 monolayers on clean conductors (such as those of Bruix et al.), hole barriers were 0.20 eV off (root mean square, and 0.64 at worst), and the change from one channel to another 0.13 eV off, while three monolayer transistors' electron barriers (Xing et al. and Liu et al.) were 0.16 to 0.63 eV under the calculated ones. The change from one contact to another is much less sure: in those spectra it was 0.23 eV off, no better than predicting no change (0.20), and in devices, mostly of thicker flakes that were calculated as one sheet, it was 0.34 eV off against 0.42, a gain that rests on one laboratory's series, with only 5 of 14 large calculated changes measured at half their size or more. One more measured contact gave no result, as its relaxation didn't settle. A later comparison, with one spectrum each of MoSSe, WSSe, PtTe₂, phosphorene, arsenene and PbI₂ (such as that of Sakano et al.), was worse: their hole barriers were 0.38 eV off (0.73 for phosphorene), and a change of channel 0.41 eV, against 0.73 for predicting none. Beyond those, only the dichalcogenides of Mo and W, PtSe₂, InSe and GaSe were compared. The other properties, the metallic compounds and most of the other contacts weren't.", "properties": {"electron barrier": {"bar": "missed, with an error of 0.23 eV in a change of contact in spectra, against 0.20 for predicting no change, though it met the bar in devices and, over all the spectra, for a change of channel", "least_change_taken_as_resolved": "0.45 eV"}, "hole barrier": {"bar": "missed, with an error of 0.23 eV in a change of contact in spectra, against 0.20 for predicting no change, though it met the bar in devices and, over all the spectra, for a change of channel", "least_change_taken_as_resolved": "0.45 eV"}}, "failed": {"a barrier's change between two contacts, against spectra": "an error in a change of 0.23 eV, against a bar of 0.40 and 0.20 for predicting no change, though it beat that against devices"}}, "limits": "This is an ideal, clean and static contact to an undoped sheet, unlike a metal that is evaporated straight onto one. The free sheet's edges are moved rigidly, which leaves out the contact's screening of the gap and the mixing of their states. Barriers read from transistors can be far lower. Only pure Fe, Co and Ni have spin, and no charge density wave is looked for, though a contact's free top layer can relax into one. A thin slab's work function and the change in its vacuum level swing with its thickness, and the sheet can settle differently on each slab. Here the two slabs' changes are 0.06 eV apart (1.5% of the work function).", "definitions": "The electron barrier is the sheet's conduction edge less the Fermi level, and the hole barrier the Fermi level less its valence edge. The spacing is between the two facing planes of atoms. The work of separation parts the two without letting either relax.", "free_sheet": {"structure": "GaSe type", "lattice_A": [4.064, 4.064], "ionisation_energy_eV": 5.626, "electron_affinity_eV": 3.504}, "values": {"electron_barrier_eV": 0.561, "hole_barrier_eV": 1.562, "work_function_of_slab_underside_eV": 4.162, "vacuum_level_change_on_adding_sheet_eV": -0.077, "rigid_work_of_separation_J_per_m2": 0.328, "spacing_between_outer_planes_A": 3.365}, "cells": [{"contact_thickness": "4 planes", "contact_strains": [-0.0083, -0.0083], "area_A2": 128.72, "weight": 0.5, "values": {"electron_barrier_eV": 0.491, "hole_barrier_eV": 1.632, "work_function_of_slab_underside_eV": 4.134, "vacuum_level_change_on_adding_sheet_eV": -0.108, "rigid_work_of_separation_J_per_m2": 0.329, "spacing_between_outer_planes_A": 3.267}, "largest_force_eV_per_A": 0.01, "structure_from_learned_potential": {"cell_A": [[12.192, 0.0, 0.0], [-6.096, 10.558, 0.0], [0.0, 0.0, 29.191]], "symbols": ["Ga", "Ga", "Te", "Te", "Ga", "Ga", "Te", "Te", "Ga", "Ga", "Te", "Te", "Ga", "Ga", "Te", "Te", "Ga", "Ga", "Te", "Te", "Ga", "Ga", "Te", "Te", "Ga", "Ga", "Te", "Te", "Ga", "Ga", "Te", "Te", "Ga", "Ga", "Te", "Te", "Al", "Al", "Al", "Al", "Al", "Al", "Al", "Al", "Al", "Al", "Al", "Al", "Al", "Al", "Al", "Al", "Al", "Al", "Al", "Al", "Al", "Al", "Al", "Al", "Al", "Al", "Al", "Al", "Al", "Al", "Al", "Al", "Al", "Al", "Al", "Al", "Al", "Al", "Al", "Al", "Al", "Al", "Al", "Al", "Al", "Al", "Al", "Al", "Al", "Al", "Al", "Al", "Al", "Al", "Al", "Al", "Al", "Al", "Al", "Al", "Al", "Al", "Al", "Al", "Al", "Al", "Al", "Al", "Al", "Al", "Al", "Al", "Al", "Al", "Al", "Al"], "positions_A": [[-0.412, 1.305, 20.917], [-0.406, 1.297, 18.491], [-0.403, 3.661, 22.166], [-0.404, 3.624, 17.168], [-2.441, 4.825, 20.901], [-2.445, 4.81, 18.47], [-2.439, 7.171, 22.168], [-2.479, 7.147, 17.166], [-4.473, 8.356, 20.917], [-4.478, 8.359, 18.49], [-4.477, 10.697, 22.191], [-4.476, 10.693, 17.18], [3.644, 1.314, 20.917], [3.637, 1.304, 18.491], [3.652, 3.668, 22.167], [3.695, 3.641, 17.169], [1.624, 4.825, 20.878], [1.633, 4.805, 18.441], [1.618, 7.178, 22.133], [1.619, 7.179, 17.179], [-0.424, 8.352, 20.88], [-0.446, 8.352, 18.443], [-0.417, 10.688, 22.169], [-0.44, 10.705, 17.166], [7.706, 1.312, 20.904], [7.698, 1.314, 18.474], [7.715, 3.658, 22.172], [7.715, 3.652, 17.166], [5.688, 4.84, 20.904], [5.699, 4.841, 18.473], [5.676, 7.185, 22.169], [5.702, 7.194, 17.163], [3.655, 8.36, 20.88], [3.668, 8.374, 18.443], [3.642, 10.694, 22.17], [3.644, 10.736, 17.164], [-3.516, 9.439, 13.972], [-3.214, 6.66, 14.09], [-0.948, 8.338, 13.928], [1.294, 9.99, 13.958], [-0.637, 5.571, 13.954], [1.604, 7.225, 14.18], [3.847, 8.875, 13.93], [-0.321, 2.771, 14.08], [1.914, 4.455, 13.925], [4.155, 6.109, 13.959], [6.424, 7.787, 14.069], [-0.012, -0.005, 13.968], [2.245, 1.68, 13.969], [4.5, 3.34, 14.094], [6.731, 5.01, 13.956], [4.802, 0.561, 14.067], [7.052, 2.212, 13.964], [9.314, 3.892, 13.958], [9.618, 1.12, 14.08], [1.604, 0.185, 11.659], [-4.171, 7.965, 11.659], [-1.925, 9.632, 11.659], [6.417, 0.741, 11.659], [-1.604, 6.854, 11.659], [0.642, 8.521, 11.659], [2.888, 10.188, 11.659], [-1.283, 4.075, 11.659], [0.962, 5.742, 11.659], [3.208, 7.409, 11.659], [5.454, 9.076, 11.659], [11.229, 1.297, 11.659], [1.283, 2.964, 11.659], [3.529, 4.631, 11.659], [5.775, 6.298, 11.659], [3.85, 1.852, 11.659], [6.096, 3.519, 11.659], [8.342, 5.186, 11.659], [8.662, 2.408, 11.659], [0.642, 1.482, 9.338], [-5.133, 9.262, 9.338], [3.208, 0.37, 9.338], [5.454, 2.038, 9.338], [-2.567, 8.15, 9.338], [-0.321, 9.817, 9.338], [8.021, 0.926, 9.338], [-2.246, 5.372, 9.338], [0.0, 7.039, 9.338], [2.246, 8.706, 9.338], [4.492, 10.373, 9.338], [10.267, 2.593, 9.338], [0.321, 4.26, 9.338], [2.567, 5.927, 9.338], [4.812, 7.594, 9.338], [2.888, 3.149, 9.338], [5.133, 4.816, 9.338], [7.379, 6.483, 9.338], [7.7, 3.705, 9.338], [-0.321, 2.778, 7.0], [0.0, 0.0, 7.0], [2.246, 1.667, 7.0], [4.492, 3.334, 7.0], [-3.529, 9.447, 7.0], [4.812, 0.556, 7.0], [7.058, 2.223, 7.0], [-3.208, 6.668, 7.0], [-0.962, 8.335, 7.0], [1.283, 10.002, 7.0], [9.625, 1.111, 7.0], [9.304, 3.89, 7.0], [-0.642, 5.557, 7.0], [1.604, 7.224, 7.0], [3.85, 8.891, 7.0], [1.925, 4.446, 7.0], [4.171, 6.113, 7.0], [6.417, 7.78, 7.0], [6.737, 5.001, 7.0]]}, "structure_after_dft": {"cell_A": [[12.192, 0.0, 0.0], [-6.096, 10.558, 0.0], [0.0, 0.0, 29.191]], "symbols": ["Ga", "Ga", "Te", "Te", "Ga", "Ga", "Te", "Te", "Ga", "Ga", "Te", "Te", "Ga", "Ga", "Te", "Te", "Ga", "Ga", "Te", "Te", "Ga", "Ga", "Te", "Te", "Ga", "Ga", "Te", "Te", "Ga", "Ga", "Te", "Te", "Ga", "Ga", "Te", "Te", "Al", "Al", "Al", "Al", "Al", "Al", "Al", "Al", "Al", "Al", "Al", "Al", "Al", "Al", "Al", "Al", "Al", "Al", "Al", "Al", "Al", "Al", "Al", "Al", "Al", "Al", "Al", "Al", "Al", "Al", "Al", "Al", "Al", "Al", "Al", "Al", "Al", "Al", "Al", "Al", "Al", "Al", "Al", "Al", "Al", "Al", "Al", "Al", "Al", "Al", "Al", "Al", "Al", "Al", "Al", "Al", "Al", "Al", "Al", "Al", "Al", "Al", "Al", "Al", "Al", "Al", "Al", "Al", "Al", "Al", "Al", "Al", "Al", "Al", "Al", "Al"], "positions_A": [[-0.416, 1.304, 20.946], [-0.414, 1.301, 18.512], [-0.406, 3.654, 22.198], [-0.415, 3.637, 17.206], [-2.444, 4.821, 20.945], [-2.444, 4.815, 18.509], [-2.441, 7.171, 22.198], [-2.464, 7.153, 17.207], [-4.475, 8.347, 20.946], [-4.474, 8.351, 18.512], [-4.478, 10.693, 22.206], [-4.478, 10.693, 17.216], [3.647, 1.311, 20.946], [3.643, 1.311, 18.512], [3.647, 3.661, 22.198], [3.675, 3.651, 17.206], [1.62, 4.825, 20.92], [1.623, 4.818, 18.478], [1.616, 7.173, 22.177], [1.616, 7.176, 17.195], [-0.419, 8.346, 20.922], [-0.428, 8.347, 18.48], [-0.42, 10.685, 22.2], [-0.428, 10.702, 17.207], [7.706, 1.308, 20.948], [7.701, 1.31, 18.513], [7.713, 3.655, 22.208], [7.712, 3.652, 17.22], [5.685, 4.833, 20.946], [5.69, 4.836, 18.51], [5.676, 7.181, 22.199], [5.693, 7.182, 17.207], [3.649, 8.35, 20.923], [3.654, 8.357, 18.482], [3.645, 10.689, 22.2], [3.639, 10.716, 17.208], [-3.522, 9.439, 13.929], [-3.216, 6.662, 13.968], [-0.956, 8.338, 13.915], [1.29, 9.996, 13.923], [-0.64, 5.563, 13.922], [1.604, 7.222, 14.016], [3.851, 8.882, 13.916], [-0.318, 2.77, 13.968], [1.919, 4.447, 13.915], [4.163, 6.108, 13.923], [6.421, 7.785, 13.964], [-0.008, -0.005, 13.928], [2.246, 1.674, 13.928], [4.5, 3.329, 13.967], [6.733, 5.003, 13.925], [4.804, 0.555, 13.963], [7.057, 2.215, 13.927], [9.31, 3.892, 13.925], [9.624, 1.12, 13.964], [1.604, 0.185, 11.619], [-4.171, 7.965, 11.619], [-1.925, 9.632, 11.619], [6.417, 0.741, 11.619], [-1.604, 6.854, 11.619], [0.642, 8.521, 11.619], [2.888, 10.188, 11.619], [-1.283, 4.075, 11.619], [0.962, 5.742, 11.619], [3.208, 7.409, 11.619], [5.454, 9.076, 11.619], [11.229, 1.297, 11.619], [1.283, 2.964, 11.619], [3.529, 4.631, 11.619], [5.775, 6.298, 11.619], [3.85, 1.852, 11.619], [6.096, 3.519, 11.619], [8.342, 5.186, 11.619], [8.662, 2.408, 11.619], [0.642, 1.482, 9.339], [-5.133, 9.262, 9.339], [3.208, 0.37, 9.339], [5.454, 2.038, 9.339], [-2.567, 8.15, 9.339], [-0.321, 9.817, 9.339], [8.021, 0.926, 9.339], [-2.246, 5.372, 9.339], [0.0, 7.039, 9.339], [2.246, 8.706, 9.339], [4.492, 10.373, 9.339], [10.267, 2.593, 9.339], [0.321, 4.26, 9.339], [2.567, 5.927, 9.339], [4.812, 7.594, 9.339], [2.888, 3.149, 9.339], [5.133, 4.816, 9.339], [7.379, 6.483, 9.339], [7.7, 3.705, 9.339], [-0.321, 2.778, 7.023], [0.0, 0.0, 7.023], [2.246, 1.667, 7.023], [4.492, 3.334, 7.023], [-3.529, 9.447, 7.023], [4.812, 0.556, 7.023], [7.058, 2.223, 7.023], [-3.208, 6.668, 7.023], [-0.962, 8.335, 7.023], [1.283, 10.002, 7.023], [9.625, 1.111, 7.023], [9.304, 3.89, 7.023], [-0.642, 5.557, 7.023], [1.604, 7.224, 7.023], [3.85, 8.891, 7.023], [1.925, 4.446, 7.023], [4.171, 6.113, 7.023], [6.417, 7.78, 7.023], [6.737, 5.001, 7.023]]}}, {"contact_thickness": "5 planes", "contact_strains": [-0.0083, -0.0083], "area_A2": 128.72, "weight": 0.5, "values": {"electron_barrier_eV": 0.631, "hole_barrier_eV": 1.491, "work_function_of_slab_underside_eV": 4.191, "vacuum_level_change_on_adding_sheet_eV": -0.045, "rigid_work_of_separation_J_per_m2": 0.326, "spacing_between_outer_planes_A": 3.464}, "largest_force_eV_per_A": 0.018, "structure_from_learned_potential": {"cell_A": [[12.192, 0.0, 0.0], [-6.096, 10.558, 0.0], [0.0, 0.0, 31.494]], "symbols": ["Ga", "Ga", "Te", "Te", "Ga", "Ga", "Te", "Te", "Ga", "Ga", "Te", "Te", "Ga", "Ga", "Te", "Te", "Ga", "Ga", "Te", "Te", "Ga", "Ga", "Te", "Te", "Ga", "Ga", "Te", "Te", "Ga", "Ga", "Te", "Te", "Ga", "Ga", "Te", "Te", "Al", "Al", "Al", "Al", "Al", "Al", "Al", "Al", "Al", "Al", "Al", "Al", "Al", "Al", "Al", "Al", "Al", "Al", "Al", "Al", "Al", "Al", "Al", "Al", "Al", "Al", "Al", "Al", "Al", "Al", "Al", "Al", "Al", "Al", "Al", "Al", "Al", "Al", "Al", "Al", "Al", "Al", "Al", "Al", "Al", "Al", "Al", "Al", "Al", "Al", "Al", "Al", "Al", "Al", "Al", "Al", "Al", "Al", "Al", "Al", "Al", "Al", "Al", "Al", "Al", "Al", "Al", "Al", "Al", "Al", "Al", "Al", "Al", "Al", "Al", "Al", "Al", "Al", "Al", "Al", "Al", "Al", "Al", "Al", "Al", "Al", "Al", "Al", "Al", "Al", "Al", "Al", "Al", "Al", "Al"], "positions_A": [[6.178, 10.359, 23.209], [6.178, 10.361, 20.766], [6.176, 12.702, 24.484], [6.171, 12.724, 19.483], [4.141, 13.878, 23.216], [4.135, 13.878, 20.79], [4.147, 16.224, 24.489], [4.161, 16.221, 19.483], [2.116, 17.396, 23.214], [2.124, 17.389, 20.782], [2.114, 19.745, 24.481], [2.134, 19.75, 19.482], [10.247, 10.362, 23.216], [10.253, 10.368, 20.79], [10.242, 12.703, 24.494], [10.246, 12.718, 19.488], [8.212, 13.874, 23.218], [8.216, 13.878, 20.794], [8.212, 16.221, 24.489], [8.206, 16.214, 19.486], [6.18, 17.396, 23.22], [6.179, 17.394, 20.797], [6.18, 19.742, 24.49], [6.174, 19.733, 19.485], [14.305, 10.359, 23.215], [14.294, 10.358, 20.787], [14.307, 12.702, 24.493], [14.292, 12.699, 19.486], [12.274, 13.875, 23.223], [12.273, 13.87, 20.802], [12.277, 16.224, 24.489], [12.294, 16.205, 19.487], [10.244, 17.39, 23.213], [10.241, 17.381, 20.78], [10.244, 19.74, 24.479], [10.23, 19.728, 19.482], [-3.524, 9.452, 16.382], [-3.221, 6.673, 16.249], [-0.976, 8.322, 16.3], [1.294, 10.006, 16.266], [-0.628, 5.557, 16.292], [1.601, 7.232, 16.268], [3.845, 8.881, 16.392], [-0.333, 2.786, 16.366], [1.922, 4.425, 16.296], [4.17, 6.113, 16.228], [6.412, 7.783, 16.251], [-0.0, -0.007, 16.215], [2.238, 1.654, 16.253], [4.489, 3.348, 16.313], [6.75, 4.994, 16.353], [4.816, 0.547, 16.246], [7.044, 2.216, 16.313], [9.301, 3.887, 16.241], [9.639, 1.104, 16.264], [1.604, 0.185, 13.96], [-4.171, 7.965, 13.96], [-1.925, 9.632, 13.96], [6.417, 0.741, 13.96], [-1.604, 6.854, 13.96], [0.642, 8.521, 13.96], [2.888, 10.188, 13.96], [-1.283, 4.075, 13.96], [0.962, 5.742, 13.96], [3.208, 7.409, 13.96], [5.454, 9.076, 13.96], [11.229, 1.297, 13.96], [1.283, 2.964, 13.96], [3.529, 4.631, 13.96], [5.775, 6.298, 13.96], [3.85, 1.852, 13.96], [6.096, 3.519, 13.96], [8.342, 5.186, 13.96], [8.662, 2.408, 13.96], [0.642, 1.482, 11.65], [-5.133, 9.262, 11.65], [3.208, 0.37, 11.65], [5.454, 2.038, 11.65], [-2.567, 8.15, 11.65], [-0.321, 9.817, 11.65], [8.021, 0.926, 11.65], [-2.246, 5.372, 11.65], [0.0, 7.039, 11.65], [2.246, 8.706, 11.65], [4.492, 10.373, 11.65], [10.267, 2.593, 11.65], [0.321, 4.26, 11.65], [2.567, 5.927, 11.65], [4.812, 7.594, 11.65], [2.888, 3.149, 11.65], [5.133, 4.816, 11.65], [7.379, 6.483, 11.65], [7.7, 3.705, 11.65], [-0.321, 2.778, 9.334], [0.0, 0.0, 9.334], [2.246, 1.667, 9.334], [4.492, 3.334, 9.334], [-3.529, 9.447, 9.334], [4.812, 0.556, 9.334], [7.058, 2.223, 9.334], [-3.208, 6.668, 9.334], [-0.962, 8.335, 9.334], [1.283, 10.002, 9.334], [9.625, 1.111, 9.334], [9.304, 3.89, 9.334], [-0.642, 5.557, 9.334], [1.604, 7.224, 9.334], [3.85, 8.891, 9.334], [1.925, 4.446, 9.334], [4.171, 6.113, 9.334], [6.417, 7.78, 9.334], [6.737, 5.001, 9.334], [-1.283, 4.075, 7.0], [11.229, 1.297, 7.0], [1.283, 2.964, 7.0], [3.529, 4.631, 7.0], [1.604, 0.185, 7.0], [3.85, 1.852, 7.0], [6.096, 3.519, 7.0], [-4.171, 7.965, 7.0], [-1.925, 9.632, 7.0], [6.417, 0.741, 7.0], [8.662, 2.408, 7.0], [8.342, 5.186, 7.0], [-1.604, 6.854, 7.0], [0.642, 8.521, 7.0], [2.888, 10.188, 7.0], [0.962, 5.742, 7.0], [3.208, 7.409, 7.0], [5.454, 9.076, 7.0], [5.775, 6.298, 7.0]]}, "structure_after_dft": {"cell_A": [[12.192, 0.0, 0.0], [-6.096, 10.558, 0.0], [0.0, 0.0, 31.494]], "symbols": ["Ga", "Ga", "Te", "Te", "Ga", "Ga", "Te", "Te", "Ga", "Ga", "Te", "Te", "Ga", "Ga", "Te", "Te", "Ga", "Ga", "Te", "Te", "Ga", "Ga", "Te", "Te", "Ga", "Ga", "Te", "Te", "Ga", "Ga", "Te", "Te", "Ga", "Ga", "Te", "Te", "Al", "Al", "Al", "Al", "Al", "Al", "Al", "Al", "Al", "Al", "Al", "Al", "Al", "Al", "Al", "Al", "Al", "Al", "Al", "Al", "Al", "Al", "Al", "Al", "Al", "Al", "Al", "Al", "Al", "Al", "Al", "Al", "Al", "Al", "Al", "Al", "Al", "Al", "Al", "Al", "Al", "Al", "Al", "Al", "Al", "Al", "Al", "Al", "Al", "Al", "Al", "Al", "Al", "Al", "Al", "Al", "Al", "Al", "Al", "Al", "Al", "Al", "Al", "Al", "Al", "Al", "Al", "Al", "Al", "Al", "Al", "Al", "Al", "Al", "Al", "Al", "Al", "Al", "Al", "Al", "Al", "Al", "Al", "Al", "Al", "Al", "Al", "Al", "Al", "Al", "Al", "Al", "Al", "Al", "Al"], "positions_A": [[6.129, 10.336, 23.384], [6.132, 10.341, 20.948], [6.128, 12.676, 24.657], [6.124, 12.7, 19.692], [4.094, 13.856, 23.406], [4.092, 13.86, 20.978], [4.096, 16.201, 24.668], [4.107, 16.204, 19.699], [2.069, 17.375, 23.4], [2.074, 17.377, 20.97], [2.063, 19.724, 24.653], [2.082, 19.727, 19.69], [10.198, 10.337, 23.403], [10.205, 10.342, 20.974], [10.193, 12.681, 24.668], [10.196, 12.689, 19.696], [8.162, 13.853, 23.405], [8.165, 13.856, 20.976], [8.167, 16.2, 24.664], [8.162, 16.2, 19.698], [6.131, 17.372, 23.411], [6.134, 17.373, 20.983], [6.133, 19.721, 24.664], [6.13, 19.713, 19.696], [14.26, 10.332, 23.396], [14.259, 10.334, 20.965], [14.257, 12.676, 24.663], [14.254, 12.683, 19.697], [12.225, 13.853, 23.408], [12.226, 13.854, 20.981], [12.228, 16.203, 24.66], [12.239, 16.195, 19.695], [10.196, 17.372, 23.396], [10.199, 17.371, 20.964], [10.198, 19.72, 24.653], [10.192, 19.714, 19.678], [-3.517, 9.454, 16.261], [-3.211, 6.674, 16.218], [-0.966, 8.33, 16.228], [1.296, 10.014, 16.223], [-0.625, 5.56, 16.227], [1.609, 7.236, 16.222], [3.853, 8.891, 16.281], [-0.32, 2.79, 16.253], [1.931, 4.437, 16.229], [4.172, 6.119, 16.215], [6.419, 7.785, 16.215], [0.007, 0.001, 16.21], [2.248, 1.665, 16.217], [4.497, 3.349, 16.235], [6.751, 4.997, 16.244], [4.822, 0.552, 16.218], [7.05, 2.227, 16.234], [9.31, 3.893, 16.217], [9.638, 1.112, 16.218], [1.604, 0.185, 13.863], [-4.171, 7.965, 13.863], [-1.925, 9.632, 13.863], [6.417, 0.741, 13.863], [-1.604, 6.854, 13.863], [0.642, 8.521, 13.863], [2.888, 10.188, 13.863], [-1.283, 4.075, 13.863], [0.962, 5.742, 13.863], [3.208, 7.409, 13.863], [5.454, 9.076, 13.863], [11.229, 1.297, 13.863], [1.283, 2.964, 13.863], [3.529, 4.631, 13.863], [5.775, 6.298, 13.863], [3.85, 1.852, 13.863], [6.096, 3.519, 13.863], [8.342, 5.186, 13.863], [8.662, 2.408, 13.863], [0.642, 1.482, 11.538], [-5.133, 9.262, 11.538], [3.208, 0.37, 11.538], [5.454, 2.038, 11.538], [-2.567, 8.15, 11.538], [-0.321, 9.817, 11.538], [8.021, 0.926, 11.538], [-2.246, 5.372, 11.538], [0.0, 7.039, 11.538], [2.246, 8.706, 11.538], [4.492, 10.373, 11.538], [10.267, 2.593, 11.538], [0.321, 4.26, 11.538], [2.567, 5.927, 11.538], [4.812, 7.594, 11.538], [2.888, 3.149, 11.538], [5.133, 4.816, 11.538], [7.379, 6.483, 11.538], [7.7, 3.705, 11.538], [-0.321, 2.778, 9.207], [0.0, 0.0, 9.207], [2.246, 1.667, 9.207], [4.492, 3.334, 9.207], [-3.529, 9.447, 9.207], [4.812, 0.556, 9.207], [7.058, 2.223, 9.207], [-3.208, 6.668, 9.207], [-0.962, 8.335, 9.207], [1.283, 10.002, 9.207], [9.625, 1.111, 9.207], [9.304, 3.89, 9.207], [-0.642, 5.557, 9.207], [1.604, 7.224, 9.207], [3.85, 8.891, 9.207], [1.925, 4.446, 9.207], [4.171, 6.113, 9.207], [6.417, 7.78, 9.207], [6.737, 5.001, 9.207], [-1.283, 4.075, 6.839], [11.229, 1.297, 6.839], [1.283, 2.964, 6.839], [3.529, 4.631, 6.839], [1.604, 0.185, 6.839], [3.85, 1.852, 6.839], [6.096, 3.519, 6.839], [-4.171, 7.965, 6.839], [-1.925, 9.632, 6.839], [6.417, 0.741, 6.839], [8.662, 2.408, 6.839], [8.342, 5.186, 6.839], [-1.604, 6.854, 6.839], [0.642, 8.521, 6.839], [2.888, 10.188, 6.839], [0.962, 5.742, 6.839], [3.208, 7.409, 6.839], [5.454, 9.076, 6.839], [5.775, 6.298, 6.839]]}}], "run_times": ["starting structure from the learned potential PET-MAD, 2 runs (112 to 131 atoms): 54 to 151 s each on 16 vCPUs (AMD EPYC).", "r²SCAN+rVV10 relaxation in our DFT code, 2 runs (112 to 131 atoms): 487 to 647 s each on 60 vCPUs (Intel Xeon).", "r²SCAN+rVV10 single point in our DFT code, 2 runs (112 to 131 atoms): 100 to 139 s each on 60 vCPUs (AMD EPYC).", "r²SCAN+rVV10 single points on the whole and its two parts in our DFT code, 2 runs (112 to 131 atoms): 140 to 220 s each on 60 vCPUs (Intel Xeon).", "single point in r²SCAN+rVV10, in our DFT code, 2 runs (76 to 95 atoms): 54 to 59 s each on 16 vCPUs (AMD EPYC, Intel Xeon)."]}